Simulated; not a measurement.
{"formula": "Sr3Ge2N2", "space_group": "P2_1/m", "property": "relaxed structure and formation energy", "method": {"name": "r²SCAN", "program": "dft", "known_error": "On compounds other than oxides and halides in our tests, it missed measured formation enthalpies by 0.06 eV per atom and volumes by 1.6% on average. Its competing phases and elements may have used one too. Put on one zero, their energies agreed within 0.13 meV per atom in nine of ten, but about one magnetic run in fifty ended in another state."}, "notes": ["A learned potential took the relaxation's first steps, and DFT finished it. No distortion of lower symmetry was looked for, except any that an order of spins or orbitals brings, so the crystal may be unstable against one.", "The hull is built from a list of measured and predicted phases of these elements, in the same method. Most of those were relaxed by a learned potential and then loosely by DFT, which in a few left the potential's cell as it was.", "The states at the Fermi level are averaged over about 0.1 eV.", "A label such as Sr1 counts that element's sites, in the structure's order.", "The formation energy is relative to fcc Sr (ferromagnetic in r²SCAN, unlike the real metal; the moments lower that metal by about 8 meV per Sr atom), diamond Ge and N₂ molecules.", "Our list of phases has no other structure of this formula, so none was compared."], "structure": {"cell": {"a": 9.041, "b": 3.884, "c": 9.636, "beta": 112.44}, "sites": [["Sr", "2e", 0.0197, 0.25, 0.1702], ["Sr", "2e", 0.6194, 0.25, 0.8537], ["Sr", "2e", 0.8169, 0.25, 0.4433], ["Ge", "2e", 0.2568, 0.25, 0.8482], ["Ge", "2e", 0.4158, 0.25, 0.4437], ["N", "2e", 0.0694, 0.25, 0.6741], ["N", "2e", 0.1842, 0.25, 0.0067]], "relaxed_in": "r²SCAN", "before_relaxation": {"source": "a measured one from the Crystallography Open Database", "space_group": "P2_1/m", "cell": {"a": 9.032, "b": 3.883, "c": 9.648, "beta": 112.42}, "sites": [["Sr", "2e", 0.0202, 0.25, 0.1701], ["Sr", "2e", 0.6175, 0.25, 0.8522], ["Sr", "2e", 0.8165, 0.25, 0.4442], ["Ge", "2e", 0.258, 0.25, 0.8485], ["Ge", "2e", 0.4155, 0.25, 0.4441], ["N", "2e", 0.0733, 0.25, 0.6784], ["N", "2e", 0.1804, 0.25, 0.0108]]}}, "values": {"formation_energy_eV_per_atom": -0.81, "energy_above_hull_meV_per_atom": 0, "cohesive_energy_eV_per_atom": 4.06, "band_gap_eV": 0.0, "states_at_fermi_level_per_eV_per_atom": 0.15, "unenhanced_sommerfeld_coefficient_mJ_per_K2_per_mol_of_atoms": 0.36, "density_g_per_cm3": 4.63, "volume_Å3_per_atom": 22.34, "magnetic_order": "none", "dimensions_of_bonding": 3, "is_polar": false, "nearest_neighbours_Å": {"Ge–N": 1.87, "Ge–Ge": 2.45, "Sr–N": 2.51}, "neighbours": {"Sr1": "5 N (1 at 2.55, 2 at 2.76 and 2 at 2.77 Å) and 3 Ge (2 at 3.12 and 1 at 3.54 Å)", "Sr2": "2 N at 2.63 Å (95° apart) and 5 Ge (1 at 3.26, 2 at 3.29 and 2 at 3.37 Å)", "Sr3": "3 N (1 at 2.51 and 2 at 2.65 Å) and 4 Ge (2 at 3.27 and 2 at 3.34 Å)", "Ge1": "2 N at 1.87 and 1.88 Å (105° apart) and 7 Sr at 3.12 to 3.29 Å", "Ge2": "2 Ge at 2.45 Å (105° apart) and 7 Sr at 3.34 to 3.67 Å", "N1 and N2": "1 Ge at 1.87 to 1.88 Å and 5 Sr at 2.51 to 2.77 Å [NGeSr₅ octahedron, angles 82 to 97°]"}, "shortest_distances_of_other_pairs_Å": {"Sr–Sr": 3.63}, "lowest_mixture_of_other_formulas": [{"formula": "Sr2GeN2", "space_group": "P4_2/mbc", "share_of_atoms": 0.536, "formation_energy_eV_per_atom": -0.819, "structure_is_from": "the Materials Project"}, {"formula": "Sr6Ge5N2", "space_group": "Pmmn", "share_of_atoms": 0.464, "formation_energy_eV_per_atom": -0.777, "structure_is_from": "the Materials Project"}], "energy_above_that_mixture_meV_per_atom": -11}, "measured": ["Measured at an unlisted temperature: a = 9.032 Å, b = 3.883 Å, c = 9.648 Å and β = 112.42° (Clarke et al., Inorganic Chemistry, 1996; COD 1005027). The relaxed volume is the same. In the measured cell, the relaxed fractional coordinates put every atom within 0.07 Å of its measured place.", "Measured: volume 22.34 Å³/atom (diffraction)."], "notes_on_the_results": {"notes": ["Through its 5 N, Sr1 shares edges with 6 Sr, and corners with 8 Sr (Sr–N–Sr 97 to 173°). Through its 2 N, Sr2 shares an edge with 1 Sr, and corners with 6 Sr (Sr–N–Sr 95 to 173°). Through its 3 N, Sr3 shares edges with 3 Sr, and corners with 6 Sr (Sr–N–Sr 94 to 173°). That count leaves out Ge.", "The relaxed crystal is itself among the listed phases, one from the Materials Project, and the Materials Project or the COD lists a sample in its space group.", "No moments survive from a start with parallel spins.", "Its electrons could fill whole bands, but these overlap the next by at least 1.63 eV."]}, "run_times": {"relaxation_and_ground_state": ["r²SCAN single point, 3 runs (14 atoms): from 12 s (120 k-points, light settings) to 27 s (120 k-points, spin-polarised, light settings) on 4 vCPUs, summing to 66 s.", "r²SCAN single point (14 atoms, 280 k-points): 12 s on 16 vCPUs (AMD EPYC).", "r²SCAN relaxation (14 atoms, 120 k-points, 6 steps): 12 s on 16 vCPUs (AMD EPYC).", "r²SCAN single point with band energies (14 atoms, 144 k-points, bands at 234 k-points): 93 s on 4 vCPUs (Intel Xeon Platinum 8259CL).", "Together these used 17 vCPU-minutes."]}}